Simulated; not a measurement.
{"formula": "K3Y2ScO6", "space_group": "C2/m", "property": "orbital make-up of the electronic states", "method": {"name": "r²SCAN, with Löwdin's projections of the states", "program": "our DFT code", "known_error": "In our tests on 61 crystals, our DFT code and VASP agreed within 0.05 eV on a centre and 1 point on a share nine times in ten, but another choice of orbitals often changes a share by 10 to 60% of itself, and typically moves a centre by 0.1 eV, or by 0.3 for an early metal's d and 0.7 for a metal's p."}, "notes": ["Our DFT code projects the states on free atoms' orbitals, made orthogonal by Löwdin's method, and our own script averages over energy, so counts and shares are approximate.", "A shell's centre is the mean energy of the middle 80% of its filled states, over all its element's atoms, and its marks are the means around their 10% and 90% points. Its count includes its share of the bonds, so a formally empty shell has one too.", "What a shell has below the lowest energy that is counted, as in the 2s bands of N, O and F, is left out, so its count can be short.", "Energies are from the valence-band top, and states are counted down to −12 eV, or −17 for K 3p. A shell may have gaps between its marks, so its centre is a mean and needn't be a level. Weight in a distant band can pull a mark far out, and the centre too.", "The shares of the highest filled and the lowest empty state are means over any states that are degenerate with them. Those within 0.3 eV can differ, since a flatter band nearby can outweigh that state.", "The rest of the states lies in shells that aren't named, such as most elements' outer s, or in no orbital, as between the atoms. Most metals' empty p shells aren't projected on, so their neighbours' counts and shares take in part of that weight.", "The d shells of Y and Sc are wide enough to take in part of the neighbours' states, so their weight in the filled states can be too high.", "The remaining notes are on the crystal's structure and ground state.", "The gap in r²SCAN is typically 20 to 30% too narrow, by our tests."], "structure": {"cell": {"a": 5.848, "b": 10.13, "c": 6.467, "beta": 107.52}, "sites": [["K", "2a", 0, 0, 0], ["K", "4g", 0, 0.3357, 0], ["Y", "4h", 0, 0.1668, 0.5], ["Sc", "2d", 0, 0.5, 0.5], ["O", "4i", 0.2421, 0, 0.6829], ["O", "8j", 0.2204, 0.3406, 0.6834]], "relaxed_in": "r²SCAN", "starting_structure": "a calculated one from the Alexandria database"}, "values": {"filled_shells": {"K 3p": {"electrons_per_atom": 6.0, "centre_eV": -12.24, "lower_mark_eV": -12.7, "upper_mark_eV": -12.0}, "Y 4d": {"electrons_per_atom": 1.2, "centre_eV": -1.69, "lower_mark_eV": -2.4, "upper_mark_eV": -0.8}, "Sc 3d": {"electrons_per_atom": 1.2, "centre_eV": -1.59, "lower_mark_eV": -2.2, "upper_mark_eV": -0.9}, "O 2p": {"electrons_per_atom": 5.1, "centre_eV": -1.14, "lower_mark_eV": -2.1, "upper_mark_eV": -0.2}}, "shares_within_0.3_eV_of_the_valence_band_top_percent": {"O 2p": 95, "Y 4d": 1, "the rest": 4}, "shares_within_0.3_eV_of_the_conduction_band_bottom_percent": {"Y 4d": 39, "Sc 3d": 27, "O 2p": 7, "the rest": 28}, "shares_of_the_highest_filled_state_percent": {"O 2p": 98, "the rest": 2}, "shares_of_the_lowest_empty_state_percent": {"Y 4d": 39, "Sc 3d": 25, "O 2p": 6, "the rest": 30}}, "ground_state": {"method": "r²SCAN", "program": "our DFT code", "energy_above_hull_meV_per_atom": 13, "magnetic_order": "none"}, "notes_on_the_results": {"notes": ["The highest energy at which K 3p holds most of the states is −11.93 eV, and the next band begins 9.10 eV above that."]}, "run_times": {"this_property": ["Our DFT code, r²SCAN single point with density of states (12 atoms, 100 k-points, 1,296-point k-mesh for the density of states): 21 s on 16 vCPUs (Intel Xeon)."]}}